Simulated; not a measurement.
{"formula": "Rb2OsBr4Cl2", "space_group": "C2/m", "property": "magnetic ordering temperature, exchange couplings and magnons", "method": {"name": "r²SCAN+rVV10 fit to collinear orders' energies, with a classical Monte Carlo", "program": "The DFT code and UppASD 6.0.2", "known_error": "On insulators in our tests, it came within a quarter of the measured ordering temperature for 8 of 17, and was mostly too high."}, "notes": ["The couplings are from the energies of collinear orders, with the relaxed crystal held. 14 runs were made, in cells of up to 36 atoms. The k-meshes have 16 to 36 points.", "The magnons are from linear spin-wave theory without anisotropy.", "The Curie–Weiss temperature is much rougher than an ordering temperature, and can have the wrong sign where couplings compete.", "A coupling's neighbours are the number of such pairs that an atom of its first site has, on average.", "With the same couplings, quantum spins S would have mean-field and Curie–Weiss temperatures (S + 1)/S times as large as these classical ones.", "The values leave out spin–orbit coupling.", "The remaining notes are on the crystal's structure and ground state.", "Without a U, the gap in r²SCAN+rVV10 of a compound with moments on an open d shell can be several times too narrow.", "The magnetic orders were compared without spin–orbit coupling, which is strong on Os, and can change which is lowest.", "r²SCAN+rVV10 can choose the wrong magnetic order, or give one to a crystal that really has none."], "caution": "The crystal's structure or ground state is in some doubt; see the notes after the results.", "values": {"neel_temperature_K": 45, "mean_field_temperature_K": 64, "curie_weiss_temperature_K": -71, "model_keeps_the_order": true, "magnon_bandwidth_meV": 17, "fastest_magnon_speed_km_per_s": 13, "slowest_magnon_speed_km_per_s": 6.5, "mean_spins_with_what_they_induce_μB": {"Os": 2.0}, "chief_couplings": [{"pair": "Os–Os", "distance_Å": 6.12, "neighbours": 2, "spins": "opposed", "J_meV": -3.73}, {"pair": "Os–Os", "distance_Å": 7.13, "neighbours": 4, "spins": "opposed", "J_meV": -2.48}, {"pair": "Os–Os", "distance_Å": 7.26, "neighbours": 2, "spins": "parallel", "J_meV": -0.18}, {"pair": "Os–Os", "distance_Å": 8.6, "neighbours": 4, "spins": "parallel", "J_meV": -0.14}]}, "structure": {"cell": {"a": 12.26, "b": 7.265, "c": 6.121, "beta": 101.01}, "sites": [["Rb", "4i", 0.3522, 0, 0.2248], ["Os", "2a", 0, 0, 0], ["Br", "8j", 0.1049, 0.245, 0.2455], ["Cl", "4i", 0.1356, 0, 0.7874]], "relaxed_in": "r²SCAN+rVV10", "starting_structure": "a calculated one from the Alexandria database"}, "ground_state": {"method": "r²SCAN+rVV10", "program": "dft", "energy_above_hull_meV_per_atom": 31, "magnetic_order": "antiferromagnetic"}, "notes_on_the_results": {"notes": ["They are fitted to E = −Σ J e·e over pairs of unit vectors, so a positive J favours parallel spins. There are 4 couplings, out to 8.6 Å, which take in those of longer bonds. The fit misses the energies by 0.09 meV per spin, where those energies span 17 meV per spin.", "All of one atom's couplings add up to: Os +16.5 meV. In such a sum each counts as positive where it favours this order. In the model, parallel spins lie 17 meV per spin above this order, with the structure held.", "In the model this order is stable against every small turn, so no spiral, canting or other order lies lower.", "The remaining notes are on the crystal's structure and ground state.", "By the formula's charges, its Os has four 5d electrons, and in an octahedron spin–orbit coupling usually leaves such an ion with no moment (J = 0). So the real crystal may well have no moments on Os, and no order of them. In our tests K₂OsBr₆ and Ba₂YIrO₆ kept their moments even with the coupling, though both are really non-magnetic (Warzanowski et al., doi:10.1103/PhysRevB.108.125120, 2023; and Hammerath et al., arXiv:1707.06027, 2017)."]}, "run_times": {"this_property": ["r²SCAN+rVV10 single point, 14 runs (spin-polarised): from 5 s (18 atoms, 32 k-points) to 70 s (36 atoms, 24 k-points) on 16 vCPUs, summing to 5.3 min.", "UppASD, classical Heisenberg Monte Carlo temperature scan with the model's ground state and spin waves (2 spins and 12 couplings per cell, supercells of some thousands of spins): 18 s on 16 vCPUs (AMD EPYC).", "Together these used 89 vCPU-minutes."]}}